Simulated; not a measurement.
{"formula": "RbLiMoO4", "space_group": "Cc", "property": "electronic permittivity and Born charges", "method": {"name": "HSE06 perturbation theory, with the ions held, on the structure from r²SCAN", "program": "dft", "known_error": "In our tests of HSE06 on 19 crystals without moments, the electronic permittivity was typically 2% from the measured one, and at worst 35% too low."}, "notes": ["The indices and the reflectance, at normal incidence, hold well below the gap and above the vibrations, and the polarisability is by Clausius and Mossotti's relation. A single permittivity is a mean over directions, and the single index and the reflectance follow from the mean electronic permittivity. The principal indices are listed lowest first, and the birefringence is their spread.", "Tensors have x along a and y in the plane of a and b, and a Born tensor is that of the atom at its site's listed position, with a row for each direction of the field. An element's sites are numbered in the structure's order.", "The structure's stability wasn't tested in HSE06.", "The remaining notes are on the crystal's structure and ground state.", "In a wide-gap oxide of Ti, V, Nb, Ta, Mo or W, the gap in r²SCAN is typically 0 to 15% below the measured edge of absorption, by our tests."], "values": {"electronic_permittivity": 2.48, "refractive_index": 1.57, "principal_refractive_indices": [1.57, 1.575, 1.576], "birefringence": 0.006, "reflectance_below_the_gap": 0.05, "electronic_polarisability_Å3_per_formula_unit": 10.2, "electronic_permittivity_tensor": [[2.47, 0, 0], [0, 2.48, 0], [0, 0, 2.48]], "born_charges_e": [{"site": "Rb", "mean": 1.26, "tensor": [[1.23, -0.1, 0.03], [0.04, 1.26, 0.04], [-0.03, -0.02, 1.28]]}, {"site": "Li", "mean": 1.26, "tensor": [[1.25, -0.16, -0.24], [0.2, 1.26, -0.04], [0.16, -0.06, 1.28]]}, {"site": "Mo", "mean": 3.64, "tensor": [[3.64, 0.01, 0.11], [0.15, 3.66, 0.01], [-0.02, 0.05, 3.63]]}, {"site": "O1", "mean": -1.55, "tensor": [[-1.98, -1.06, 0.4], [-1.05, -1.74, 0.23], [0.34, 0.23, -0.93]]}, {"site": "O2", "mean": -1.54, "tensor": [[-0.99, -0.63, 0.1], [-0.69, -2.73, 0.35], [0.04, 0.36, -0.89]]}, {"site": "O3", "mean": -1.55, "tensor": [[-1.06, 0.03, 0.59], [-0.02, -0.76, -0.19], [0.58, -0.22, -2.83]]}, {"site": "O4", "mean": -1.53, "tensor": [[-2.09, 0.26, -1.0], [0.3, -0.95, 0.26], [-1.08, 0.29, -1.54]]}]}, "structure": {"cell": {"a": 9.717, "b": 5.668, "c": 10.034, "beta": 111.07}, "sites": [["Rb", "4a", 0, 0.2187, 0], ["Li", "4a", 0.1194, 0.2407, 0.3708], ["Mo", "4a", 0.2444, 0.2499, 0.7468], ["O", "4a", 0.1152, 0.0594, 0.7783], ["O", "4a", 0.2022, 0.4546, 0.2739], ["O", "4a", 0.236, 0.2118, 0.5693], ["O", "4a", 0.4243, 0.1851, 0.8661]], "relaxed_in": "r²SCAN", "starting_structure": "a calculated one from the Materials Project"}, "ground_state": {"method": "r²SCAN", "program": "dft", "energy_above_hull_meV_per_atom": 0, "magnetic_order": "none"}, "run_times": {"this_property": ["HSE06 single point (14 atoms, 15 k-points): 9 s on 16 vCPUs (AMD EPYC).", "HSE06 DFPT permittivity and Born charges with their ground state (14 atoms, 15 k-points, further k-points of its own for the field's response): 42 s on 16 vCPUs (AMD EPYC).", "Together these used 14 vCPU-minutes."]}}